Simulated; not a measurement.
{"formula": "K2RuO3(OH)2", "space_group": "P2_12_12_1", "property": "Bader charges", "method": {"name": "r²SCAN, with Bader's analysis of the density", "program": "our DFT code", "known_error": "In our tests on over 100 crystals, our DFT code's and VASP's mean charges of an element differed by 0.01 e in the median, and by about 0.3 e at most, in perchlorates, where our DFT code's match a calculation with all the electrons."}, "notes": ["Sites are numbered by element in the order of the structure's list, and are given only where an element's atoms differ by 0.05 e or more.", "A Bader charge is not an oxidation state: in a salt it's usually smaller, and in an alloy it also counts how the atoms share the space.", "Our own script averages the atoms' charges, and gives any maximum of the density on a bond between two like atoms of a non-metal or metalloid to those atoms.", "The remaining notes are on the crystal's structure and ground state.", "r²SCAN can choose the wrong magnetic order, or give one to a crystal that really has none."], "caution": "The crystal's structure or ground state is in some doubt; see the notes after the results.", "structure": {"cell": {"a": 6.733, "b": 7.957, "c": 10.454}, "sites": [["K", "4a", 0.0386, 0.2395, 0.1895], ["K", "4a", 0.1328, 0.896, 0.9576], ["Ru", "4a", 0.0933, 0.4372, 0.8803], ["O", "4a", 0.0212, 0.5399, 0.0509], ["O", "4a", 0.1351, 0.238, 0.9442], ["O", "4a", 0.1453, 0.9896, 0.6778], ["O", "4a", 0.1728, 0.3431, 0.7057], ["O", "4a", 0.2024, 0.4253, 0.3705], ["H", "4a", 0.1434, 0.5736, 0.0949], ["H", "4a", 0.1514, 0.222, 0.7079]], "relaxed_in": "r²SCAN", "starting_structure": "a measured one from the Crystallography Open Database"}, "values": {"mean_charges_e": {"K": 0.88, "Ru": 2.17, "O": -1.02, "H": 0.59}, "charges_of_unlike_sites_e": {"O1": -1.2, "O2": -0.87, "O3": -0.92, "O4": -1.2, "O5": -0.92}, "mean_basin_volumes_Å3": {"K": 19.4, "Ru": 11.3, "O": 17.0, "H": 2.0}}, "ground_state": {"method": "r²SCAN", "program": "our DFT code", "energy_above_hull_meV_per_atom": 0, "magnetic_order": "antiferromagnetic"}, "notes_on_the_results": {"notes": ["The remaining notes are on the crystal's structure and ground state.", "Without a U, the gap in r²SCAN of a compound with moments on an open d shell can be several times too narrow.", "The ground state leaves out spin–orbit coupling, which is strong on Ru, and can change or remove the moments, and with them the order and any gap."]}, "run_times": {"this_property": ["Our DFT code, r²SCAN single point with Bader charges (40 atoms, 72 k-points, spin-polarised): 2.0 min on 16 vCPUs (AMD EPYC)."]}}